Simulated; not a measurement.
{"formula": "TlMnZrS3", "space_group": "Cmcm", "property": "magnetic ground state among collinear orders", "method": {"name": "r²SCAN", "program": "dft", "known_error": "On metals of V to Ni other than oxides and halides in our tests, it told rightly whether a magnet has a net moment or is an antiferromagnet in 82 of 96, made strong magnets' net moments 14% too large on average, and gave moments to 13 of 22 that have no magnetic order. Its competing phases and elements may have used any of our builds. Put on one zero, their energies agreed within 0.13 meV per atom in nine of ten, but about one magnetic run in fifty ended in another state."}, "notes": ["The moments are spins alone, and a site's is that within a sphere whose radius is about 0.4 of its atom's shortest bond.", "A label such as S1 counts that element's sites, in the structure's order.", "The values with spin–orbit coupling rest on a further run, with no atom moved and the spins started along c. All the others leave it out.", "Plain r²SCAN's moments in the antiferromagnetic metals that we tested were about right where the measured ones are large, but 1 to 2 μB too high where those are about 2 μB or less. Plain r²SCAN also gives moments, small or large, to many metals that have no magnetic order.", "Without a U, r²SCAN can turn an insulating sulfide or selenide with moments into a metal, as r²SCAN did GaV₄S₈ in our tests, though most such metals had no gap in HSE06 either."], "caution": "Some of these results are doubtful; see the notes after them.", "values": {"magnetic_order": "antiferromagnetic", "kind_of_order_is_decided_in_this_method": false, "net_moment_μB_per_formula_unit": 0.0, "site_moments_μB": {"Mn": [3.74, -3.74], "Zr": [0.25, -0.25], "S1": [0.07, -0.07], "S2": [0.03, -0.03]}, "with_spin_orbit": {"sizes_of_spin_moments_μB": {"Mn": 3.74, "Zr": 0.24}}, "without_it_on_the_same_k_points": {"sizes_of_spin_moments_μB": {"Mn": 3.74, "Zr": 0.25}}, "list_of_orders": [{"order": "the ground state's order (spins opposed in none of the Mn–Mn pairs at 3.79 Å, none at 5.17 Å and all at 7.37 Å)", "energy_meV_per_magnetic_atom": -1.4}, {"order": "parallel spins", "energy_meV_per_magnetic_atom": 0}, {"order": "spins opposed in all of the Mn–Mn pairs at 3.79 Å, all at 5.17 Å and half at 7.37 Å", "energy_meV_per_magnetic_atom": 33}, {"order": "spins opposed in none of the Mn–Mn pairs at 3.79 Å, 1/4 at 5.17 Å and all at 7.37 Å", "energy_meV_per_magnetic_atom": 48}]}, "structure": {"cell": {"a": 3.79, "b": 14.214, "c": 10.001}, "sites": [["Tl", "4c", 0, 0.2617, 0.25], ["Mn", "4c", 0, 0.5474, 0.25], ["Zr", "4a", 0, 0, 0], ["S", "4c", 0, 0.9447, 0.25], ["S", "8f", 0, 0.3761, 0.5437]], "relaxed_in": "r²SCAN", "starting_structure": "a calculated one from the Alexandria database"}, "ground_state": {"method": "r²SCAN", "program": "dft", "energy_above_hull_meV_per_atom": 47}, "notes_on_the_results": {"notes": ["By their coarse meshes of k-points, the list's energies can be several meV off.", "The magnetic order is undecided, since the lowest states are too close to rank with confidence. One of them has a net moment of 4.0 μB per formula unit, and the values are for another. Spins are parallel out to 6.42 Å, and opposed in all of the Mn–Mn pairs at 7.36 Å and in none at 7.58 Å. The spins form alternating (012) layers, 2.4 Å apart. The pairs that S bridges at over 140° are Zr–S–Zr at 5.00 Å (145°), all parallel.", "This is the lowest state found from ten collinear starts. The list's distances and energies, per Mn, are from rougher runs with fewer k-points, on the structure relaxed from parallel spins. With the two compared states relaxed and with the full k-points, this state lies 3.0 meV per Mn below parallel spins. The list leaves out further states, from +94 up."]}}